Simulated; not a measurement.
{"film": "amorphous In–Ga–Zn oxide (In:Ga:Zn = 1:3:6)", "defect": "an added O₂ molecule", "series": "O₂ molecules in amorphous In–Ga–Zn oxide (In:Ga:Zn = 1:3:6), from site to site", "method": "Plane-wave PAW DFT in our DFT code, at the one k-point (¼, ¼, ¼) and at the film's own fixed lattice. r²SCAN found the structures, with the middle of a smooth cutoff at 330 eV in the searches and then at 540 eV. HSE06, DD-PBE0 and HISS are single points at those structures, at 510 eV. DD-PBE0 has 1/ε∞ = 0.288 of exact exchange, by the film's calculated ε∞, and HISS is a double range-separated hybrid. An even number of electrons was relaxed without spin, and then tested for a lower magnetic state in r²SCAN, but not in the hybrids. \"HSE06, relaxed\" is no single point, but has each structure converged again in HSE06. At each charge DFT relaxed starting structures about the site. Where a first round of those gave a form of the wanted sort, with an even number of electrons, a learned potential proposed more. The lowest form of that sort was taken, which needn't be the lowest in the cell. Where hops were searched, it then settled, step by step, into any lower minimum that it reaches with its charge kept, either over less than 0.2 eV or, if that minimum is no hop away, by a way no higher than its lowest hop. The film wasn't annealed about it. The two added O stay bonded: as a molecule at 0, a superoxide at −1 and a peroxide at −2. Unlike other even forms, the molecule was relaxed with spin, as a triplet, and has to keep at least 1.4 of its spin of 2 on its own atoms. Two separate added O may lie lower, and so may the charge −4, as two oxide ions. The first starts lay within about 3.5 Å of the chosen O, and were followed wherever they relaxed to. No dispersion correction was added, which would lower a molecule's energy in the film. Its turning and rattling are treated as harmonic vibrations, which is crude in a wide void. A formation energy has the Fermi level at the same method's conduction edge, counts O from ½O₂ at rest, and has Kumagai and Oba's correction for a charge's images. A level (q/q′) is the Fermi level at which those charges' lowest forms tie. Unless they say otherwise, levels are counted from the same method's conduction edge in the perfect cell, with its atoms at rest, so a positive one is in the band. The valence edge is that cell's highest filled level, and a level under it means that the holes would rather be in the band. Two charges' forms may lie at different places, and what is calculated from both then includes the energy of that move. The edges are from a 2×2×2 mesh through Γ. Electrons that spread over more than a quarter of the atoms are the band's, and give no value. Atoms' charges and spins, lengths and harmonic wavenumbers are r²SCAN's, the last with all but the defect's own atoms held. A free energy adds the ideal gases, those atoms' modes and an O₂'s spin states, less the chosen O's three modes for each O of the film that those atoms include or replace, and no other change in the film's vibrations or edges. To see whether the glass itself had relaxed, each of r²SCAN's forms was undone and relaxed, which can miss a gain. A form one hop away wasn't, and may include one. It's the end of a hop that was recorded, and others may end lower. In, Ga and Zn count as bonded to O, F or N within 2.65, 2.35 and 2.5 Å, and to Cl within 0.35 more. Two anions are bonded within 2.1 Å, or 2.3 with Cl. A metal's count of O leaves out an added O₂. Its bond to O is broken or made if it passes that length by 0.15 Å on both sides. Coordinates are in Å from the middle of the defect's anions, or from the O that has most of a lone hole, as are a form's distances to the chosen site and to other forms. The film's change leaves out any atom that is added or taken out, with its bonds.", "film's_making": "The film is modelled by 8 cubic, periodic and stoichiometric cells of 154 atoms, with no surface and no hydrogen of their own. A learned potential cooled each from a melt, at 10 K/ps from 1,900 to 700 K, at no pressure. r²SCAN relaxed the cells to zero pressure, though a cube keeps a shear stress of about 1 GPa, and aged them: it put a vacancy (neutral, and +2) or a proton at each O, or a hydride beside each metal atom, relaxed, undid that and relaxed again, and kept any form that was over 0.04 eV lower with no O–O or metal–metal bond. A wider search can still find lower ones. A sputtered or ALD film isn't made so, and its structure may differ.", "known_errors": "At 30 sites of ten such defects in three compositions, r²SCAN's search was repeated with up to twice the starts and other random shakes. Of their 55 forms, 51 kept their energy within 0.05 eV. The other four differed by 0.3 to 0.5 eV (20 to 35% of r²SCAN's mean gap), two each way, so a search can miss a lower form. In cells four times as large, relaxed again in r²SCAN at the lower cutoff and with no new search, 55 formation energies moved by 0.13 eV, and 39 levels by 0.12 (root mean squares; both about 9% of that gap). Those of charged added O, of two holes and of two trapped electrons moved by up to 0.5. At the same structures, 16 r²SCAN levels differed in VASP by 0.04 eV, and 47 formation energies by 0.08 (root mean squares; 3 and 6% of that gap). From each method's conduction edge, 27 two-electron levels of added O, and of N, F or Cl in an O's place, lay on average 0.60 eV higher in r²SCAN than in the RPA with G₀W₀'s edge, and 0.42 higher in HSE06 (20 and 14% of G₀W₀'s gap). DD-PBE0's and HISS's differed from the RPA's by 2 and 4% of it (root mean squares).", "lab_check": "No energy or level of this defect in an amorphous film was compared with a measurement, so those and their trends with composition are unchecked. We found no sound measured energy of a peroxide of In, Ga or Zn. In crystals, the enthalpies of making Li₂O₂, SrO₂ and BaO₂ from their metals' oxides and O₂ were compared with measured ones, at 298 K and with r²SCAN's harmonic modes. HSE06's were too high by 0.29 eV for each added O (a root mean square; 49% of their size), which misses our bar of 0.2 eV, DD-PBE0's by 49%, HISS's by 41% and r²SCAN's by 27%. HSE06's changes between metals were off by 17% of the measured changes, within our bar of 50%. HSE06's gap of amorphous InGaZnO₄ is 21% under measured ones, and DD-PBE0's and HISS's are 8 to 9% over.", "cell": {"atoms": "In7 Ga21 Zn42 O84", "side_Å": 12.36, "film's_density_g/cm³": 5.44}, "site": "cell 5, site 142, an O that was chosen beside its cell's widest void", "cell's_gap_eV": {"r²SCAN": 1.35, "HSE06": 2.53, "DD-PBE0": 3.6, "HISS": 3.42, "HSE06, relaxed": 2.58}, "calculated_static_permittivity_in_the_correction": 11.7, "charges": [{"charge": "0", "starting_structures": "28, of which 4 shared their charge with a band, or had another spin on the molecule", "it_is": "a triplet O₂ molecule", "bonds": ["O–O at 1.215 Å"], "its_anions": [{"atom": "O", "its_metals_(and_how_many_O_each_has)": "none", "Bader_charge_e": -0.06, "spin": 0.9}, {"atom": "O", "its_metals_(and_how_many_O_each_has)": "Zn at 2.43 Å (4 O)", "Bader_charge_e": -0.08, "spin": 0.9}], "from_the_chosen_site_Å": 2.42, "film's_change": {"furthest_move": "Zn by 0.52 Å", "move_over_0.5_Å": "1 Zn", "bonds_broken": "1 Zn–O"}, "its_own_atoms'_wavenumbers_cm⁻¹": [1501, 247, 204, 185, 139, 101], "formation_energy_eV": {"r²SCAN": 0.67, "HSE06": 1.13, "DD-PBE0": 1.07, "HISS": 0.91, "HSE06, relaxed": 1.1}, "to_add_for_a_free_energy_eV": {"against": "0.2 bar of O₂", "100 °C": 0.65, "250 °C": 0.88}}, {"charge": "−1", "starting_structures": "14", "it_is": "a superoxide ion", "bonds": ["O–O at 1.324 Å"], "its_anions": [{"atom": "O", "its_metals_(and_how_many_O_each_has)": "Zn at 2.28 Å (4 O)", "Bader_charge_e": -0.39, "spin": 0.48}, {"atom": "O", "its_metals_(and_how_many_O_each_has)": "Zn at 2.16 Å (4 O)", "Bader_charge_e": -0.43, "spin": 0.41}], "from_the_chosen_site_Å": 1.95, "film's_change": {"furthest_move": "O by 0.75 Å", "move_over_0.5_Å": "2 O", "bonds_made": "1 Zn–O"}, "atoms_within_3.5_Å_xyz": "O -0.26 -0.58 0.17; O 0.26 0.58 -0.17; Zn -0.73 2.11 -1.34; O -0.65 1.13 2.26; Ga -0.34 -0.66 2.54; Zn -0.15 -2.32 -1.31; O 0.56 -0.90 -2.55; Ga 0.55 2.33 1.40; Zn -2.27 1.28 1.32; O 1.46 -0.98 2.34; O 0.92 2.92 -0.35; O -2.22 -2.20 -1.14; O -2.35 1.04 -2.18; O -3.40 0.16 0.19; O -1.39 -2.18 2.25; O 0.22 -3.41 0.42; O -2.12 2.75 -0.02", "its_own_atoms'_wavenumbers_cm⁻¹": [1155, 427, 270, 241, 226, 162], "highest_filled_Kohn–Sham_level,_where_it's_over_the_valence_edge_and_lies_at_the_defect,_from_the_conduction_edge_eV": {"r²SCAN": -0.84, "HSE06": -2.13, "DD-PBE0": -3.23, "HISS": -3.17, "HSE06, relaxed": -1.91}, "formation_energy_eV": {"r²SCAN": 0.3, "HSE06": 0.5, "DD-PBE0": 0.03, "HISS": -0.02, "HSE06, relaxed": 0.47}, "of_which_the_images'_correction_in_r²SCAN_eV": 0.1, "to_add_for_a_free_energy_eV": {"against": "0.2 bar of O₂", "100 °C": 0.71}}, {"charge": "−2", "starting_structures": "40", "it_is": "a peroxide ion", "bonds": ["O–O at 1.482 Å"], "its_anions": [{"atom": "O", "its_metals_(and_how_many_O_each_has)": "Ga at 2.07 Å (4 O), Zn at 2.27 Å (4 O)", "Bader_charge_e": -0.72}, {"atom": "O", "its_metals_(and_how_many_O_each_has)": "Zn at 2.04 Å (4 O), Ga at 2.04 Å (4 O)", "Bader_charge_e": -0.72}], "from_the_chosen_site_Å": 1.74, "film's_change": {"furthest_move": "O by 0.84 Å", "move_over_0.5_Å": "2 O and 1 Zn", "bonds_broken": "2 Zn–O", "bonds_made": "1 Zn–O"}, "its_own_atoms'_wavenumbers_cm⁻¹": [859, 505, 360, 340, 292, 206], "highest_filled_Kohn–Sham_level,_where_it's_over_the_valence_edge_and_lies_at_the_defect,_from_the_conduction_edge_eV": {"r²SCAN": -0.47, "HSE06": -1.67, "DD-PBE0": -2.76, "HISS": -2.68, "HSE06, relaxed": -1.55}, "formation_energy_eV": {"r²SCAN": 0.04, "HSE06": 0.06, "DD-PBE0": -0.84, "HISS": -0.78, "HSE06, relaxed": 0.0}, "of_which_the_images'_correction_in_r²SCAN_eV": 0.44, "to_add_for_a_free_energy_eV": {"against": "0.2 bar of O₂", "100 °C": 0.76}}], "between_the_charges'_forms_in_r²SCAN_Å": {"0 and −1": 0.7, "0 and −2": 0.9, "−1 and −2": 0.2}, "levels_from_the_conduction_edge_eV": {"(0/−2)": {"r²SCAN": -0.31, "HSE06": -0.53, "DD-PBE0": -0.96, "HISS": -0.84, "HSE06, relaxed": -0.55}, "(0/−1)": {"r²SCAN": -0.37, "HSE06": -0.62, "DD-PBE0": -1.05, "HISS": -0.92, "HSE06, relaxed": -0.64}, "(−1/−2)": {"r²SCAN": -0.26, "HSE06": -0.44, "DD-PBE0": -0.87, "HISS": -0.76, "HSE06, relaxed": -0.47}}, "correlation_energy_U,_the_second_electron's_level_less_the_first's_eV": {"r²SCAN": 0.11, "HSE06": 0.18, "DD-PBE0": 0.18, "HISS": 0.16, "HSE06, relaxed": 0.17}, "stablest_of_these_charges_at_the_conduction_edge,_before_any_hop": {"r²SCAN": "−2", "HSE06": "−2", "DD-PBE0": "−2", "HISS": "−2", "HSE06, relaxed": "−2"}, "those_methods_agree_on_it": true, "note_on_the_runs": "A run of rough relaxations has up to four, with the time of all and the steps of the longest.", "run_times": ["rough r²SCAN relaxations of a search, in our DFT code, 7 runs (156 atoms): 516 to 1,300 s each on 8 vCPUs (AMD EPYC, Intel Xeon).", "rough r²SCAN relaxations of a search, in our DFT code, 28 runs (154 to 156 atoms): 64 to 1,999 s each on 4 vCPUs (AMD EPYC, Intel Xeon).", "relaxations with a learned potential, and not DFT, 2 runs (156 atoms): 7 to 8 s each on one shared H100.", "r²SCAN relaxation and single point, in our DFT code (156 atoms): 562 s on 16 vCPUs (AMD EPYC).", "single points in HSE06, DD-PBE0, HISS, with the search for lower states, in our DFT code (156 atoms): 250 s on one H100.", "HSE06 relaxation and single point, in our DFT code (156 atoms): 109 s on one H100.", "r²SCAN force constants by finite differences, in our DFT code, 4 runs (154 to 156 atoms): 229 to 2,614 s each on 8 vCPUs (AMD EPYC, Intel Xeon).", "r²SCAN relaxation and single point, in our DFT code, 3 runs (154 to 156 atoms): 173 to 323 s each on 8 vCPUs (AMD EPYC, Intel Xeon).", "single points in HSE06, DD-PBE0, HISS, with the search for lower states, in our DFT code, 2 runs (156 atoms): 641 to 4,951 s each on 16 vCPUs (AMD EPYC).", "HSE06 relaxation and single point, in our DFT code, 2 runs (156 atoms): 525 to 1,570 s each on 16 vCPUs (AMD EPYC).", "the molecule O₂ in each method, in our DFT code (2 atoms): 270 s on 8 vCPUs (AMD EPYC).", "r²SCAN relaxation and single point, in our DFT code (154 atoms): 11 s on one H200.", "single points in HSE06, DD-PBE0, HISS, with the search for lower states, in our DFT code (154 atoms): 50 s on one H200.", "HSE06 relaxation and single point, in our DFT code (154 atoms): 19 s on one H200.", "single points in r²SCAN, HSE06, DD-PBE0, HISS, with the search for lower states, in our DFT code (154 atoms): 94 s on one H200.", "single points in HSE06, with the search for lower states, in our DFT code (154 atoms): 34 s on one H200."]}